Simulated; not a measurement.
{"formula": "BaAu2Al4", "space_group": "Pnma", "property": "Mössbauer parameters", "of": {"nucleus": "197Au"}, "method": {"name": "r²SCAN", "program": "dft", "known_error": "Those of linear gold(I) were 11 to 38% too small, and those of square-planar gold(III) up to 1.9 mm/s off, most of all where the measured one is near zero."}, "notes": ["Spin–orbit coupling is left out, which can move the gradients at and beside Au. In our tests it moved some heavy elements' by next to nothing, and Bi's in Bi₂Se₃ by over half.", "Where the asymmetry is near 1, the signs and Vzz's axis say little.", "The line was fitted to shifts from −1.47 to +2.45 mm/s, so one outside that range may be further off."], "values": {"sites": {"Au1": {"isomer_shift_mm_per_s": null, "quadrupole_splitting_mm_per_s": 0.25, "Vzz_1e21_V_per_m2": 2.12, "asymmetry": 0.85, "Vzz_axis": "towards a neighbouring Al"}, "Au2": {"isomer_shift_mm_per_s": null, "quadrupole_splitting_mm_per_s": 1.84, "Vzz_1e21_V_per_m2": 16.6, "asymmetry": 0.52, "Vzz_axis": "at 83° to its shortest bond (to Al)"}}}, "structure": {"cell": {"a": 17.766, "b": 4.32, "c": 7.627}, "sites": [["Ba", "4c", 0.112, 0.25, 0.0069], ["Au", "4c", 0.2359, 0.25, 0.5332], ["Au", "4c", 0.4608, 0.25, 0.8316], ["Al", "4c", 0.0953, 0.25, 0.492], ["Al", "4c", 0.2997, 0.25, 0.2172], ["Al", "4c", 0.3075, 0.25, 0.8392], ["Al", "4c", 0.4567, 0.25, 0.1956]], "relaxed_in": "r²SCAN", "starting_structure": "a calculated one from the Alexandria database"}, "ground_state": {"method": "r²SCAN", "program": "dft", "energy_above_hull_meV_per_atom": 0, "magnetic_order": "none"}, "notes_on_the_results": {"notes": ["The parameters are for atoms at rest. Velocities are for the γ ray of 77.3 keV. The splitting has the sign of eQVzz, for the ground level's tabulated quadrupole moment Q of +547 mb (Stone, IAEA, INDC(NDS)-0833, 2021). A site's number counts its element's sites in the structure's order.", "At Au1 the isomer shift comes out as +4.77 mm/s.", "At Au2 the isomer shift comes out as +5.17 mm/s.", "By Löwdin's projections in the DFT code, Au1's d orbitals hold 9.51 electrons, and dxy + dx²−y² − (dxz + dyz)/2 − dz² is −0.01, with z along the axis of Vzz; Au2's d orbitals hold 9.53 electrons, and dxy + dx²−y² − (dxz + dyz)/2 − dz² is −0.06, with z along the axis of Vzz. These counts move charge from anions to cations, so they compare only between sites with like neighbours, and to about 0.03 electron. A positive imbalance makes Vzz more positive, but uneven p orbitals, which aren't counted, often outweigh it.", "The isomer shift is against a source in Pt, from the density at the nucleus by a straight line that is fitted to the measured shifts of 12 sites. It misses those by nearly a fifth of their range, so the shift isn't given as a value."]}, "run_times": {"this_property": ["r²SCAN single point with electric field gradients (28 atoms, 180 k-points): 3.5 min on 4 vCPUs (Intel Xeon).", "r²SCAN single point with electric field gradients on a coarser k-mesh as a check (28 atoms, 100 k-points): 33 s on 4 vCPUs (Intel Xeon).", "r²SCAN single point (28 atoms, 160 k-points): 45 s on 16 vCPUs (Intel Xeon).", "Together these used 28 vCPU-minutes."]}}